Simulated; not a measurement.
{"formula": "In3AlSb4", "space_group": "P-43m", "property": "thermal expansion", "method": {"name": "the quasi-harmonic approximation to first order (Grüneisen's relation), by finite displacements in r²SCAN+rVV10", "program": "The DFT code for the forces and stresses, with our own scripts for the phonons and their sums", "known_error": "In our test of r²SCAN on 31 insulators without moments, mostly simple and all bonded in three dimensions, the mean coefficient near 300 K was typically 9% from the measured one, and nine in ten were within 20%."}, "notes": ["The phonons are frozen waves at 5 special wavevectors, in supercells of up to 32 atoms, with the crystal pulled and pushed by up to 0.8%.", "The modes and the stiffness are kept as at 0 K, so above 300 K a real crystal's coefficient usually rises further than these do.", "The full quasi-harmonic approximation, which lets the crystal soften as it swells and here, as a simplification, takes each frequency as a straight line in the strain, tends to overshoot in insulators.", "The listed modes are at the volume of 0 K, and their Grüneisen parameters are for pressure from all sides. A single mode's is less sure than a group's, above all at a low frequency.", "Left out are defects, melting and other changes of phase, and any anharmonicity beyond the modes' shift with strain.", "A mean coefficient is over the directions, and at one temperature unless a range is named. The bulk moduli are Reuss's bound. Those at 0 and 300 K are the static lattice's at those temperatures' volumes, so they have only the softening that comes from swelling. The modes are grouped by frequency, and their Grüneisen parameters are weighted by heat capacity. Those, the thermal pressures and any compliances are at the volume of 0 K with zero-point motion, and the mean coefficient is the thermal pressure over three times the modulus there.", "Wavevectors q are in the reciprocal axes of the conventional cell.", "The values leave out spin–orbit coupling.", "The remaining notes are on the crystal's structure and ground state.", "Without spin–orbit coupling, a narrow gap in r²SCAN+rVV10 of a compound of Sb, Te, Hg or Tl can be too wide as well as too narrow.", "With spin–orbit coupling a gap in r²SCAN+rVV10 is usually too narrow, so it needn't be nearer the real one than the gap without."], "structure": {"cell": {"a": 6.427}, "sites": [["In", "3c", 0, 0.5, 0.5], ["Al", "1a", 0, 0, 0], ["Sb", "4e", 0.2415, 0.2415, 0.2415]], "relaxed_in": "r²SCAN+rVV10", "starting_structure": "an ordered model of a disordered alloy, made by putting other elements into a structure from the Materials Project or the Crystallography Open Database and relaxing it with the learned potential PET-OMat"}, "values": {"mean_linear_expansion_at_300_K_1e-6_per_K": 5.1, "mean_linear_expansion_by_temperature_1e-6_per_K": {"100 K": 2.4, "200 K": 4.5, "300 K": 5.1, "400 K": 5.3, "500 K": 5.5, "700 K": 5.5, "1000 K": 5.6, "1300 K": 5.6}, "mean_linear_expansion_from_300_to_1000_K_1e-6_per_K": 5.5, "fully_quasi_harmonic_expansion_at_300_K_1e-6_per_K": 5.3, "mean_gruneisen_parameter_at_300_K": 0.62, "mean_frequency_by_third_of_the_modes_cm-1": {"lowest": 50, "middle": 140, "highest": 221}, "gruneisen_parameter_by_third_of_the_modes": {"lowest": -0.7, "middle": 1.2, "highest": 1.5}, "part_of_mean_expansion_by_third_of_the_modes_1e-6_per_K": {"lowest": -2.0, "middle": 3.3, "highest": 3.8}, "thermal_pressure_at_300_K_MPa_per_K": 0.74, "zero_point_swelling_percent_of_volume": 0.29, "volume_at_300_K_Å3_per_atom": 33.37, "density_at_300_K_g_per_cm3": 5.34, "static_bulk_modulus_GPa": 49, "bulk_modulus_at_0_K_GPa": 48, "bulk_modulus_at_300_K_GPa": 48, "heat_capacity_at_constant_pressure_at_300_K_J_per_K_mol_atoms": 23.9, "specific_heat_at_300_K_J_per_g_K": 0.223, "calculated_wavevectors": [{"at": "q = (1/4, 0, 0)", "percent_of_zone": 12.5, "modes_as_cm-1_and_gruneisen_parameter": [[28, -0.1], [28, -0.1], [43, -1.9], [43, -1.9], [46, 1.1], [48, -1.4], [60, -1.1], [60, -1.1], [61, -1.0], [128, 1.3], [140, 1.3], [140, 1.4], [156, 1.3], [156, 1.3], [173, 1.3], [174, 1.45], [174, 1.45], [177, 1.6], [177, 1.6], [182, 1.57], [185, 1.22], [289, 1.5], [289, 1.5], [300, 1.39]]}, {"at": "q = (1/4, 1/4, 0)", "percent_of_zone": 25.0, "modes_as_cm-1_and_gruneisen_parameter": [[29, -0.5], [39, 0.0], [44, -1.7], [50, -1.1], [51, -0.9], [56, -1.0], [62, -0.4], [63, 0.2], [74, 0.1], [124, 1.2], [124, 1.2], [137, 1.3], [154, 1.4], [163, 1.4], [168, 1.3], [173, 1.47], [174, 1.46], [177, 1.55], [180, 1.5], [182, 1.44], [184, 1.35], [287, 1.52], [289, 1.5], [297, 1.42]]}, {"at": "q = (1/2, 1/4, 0)", "percent_of_zone": 25.0, "modes_as_cm-1_and_gruneisen_parameter": [[43, -0.5], [44, -0.7], [49, -0.5], [51, -0.6], [53, -0.5], [59, -0.5], [67, -0.3], [71, -0.3], [91, 1.1], [103, 1.1], [125, 1.2], [127, 1.2], [154, 1.4], [156, 1.4], [172, 1.47], [172, 1.45], [173, 1.49], [177, 1.53], [182, 1.26], [183, 1.44], [184, 1.48], [284, 1.55], [286, 1.53], [297, 1.42]]}, {"at": "q = (1/2, 1/4, 1/4)", "percent_of_zone": 25.0, "modes_as_cm-1_and_gruneisen_parameter": [[37, -1.5], [41, -1.3], [46, -0.6], [47, -0.3], [49, -0.9], [55, -0.6], [60, -0.3], [68, -0.2], [104, 0.9], [113, 1.0], [124, 1.0], [128, 1.0], [158, 1.5], [160, 1.4], [172, 1.43], [173, 1.49], [174, 1.46], [177, 1.53], [178, 1.28], [182, 1.42], [183, 1.5], [288, 1.52], [289, 1.5], [296, 1.43]]}, {"at": "q = (1/2, 1/2, 1/4)", "percent_of_zone": 12.5, "modes_as_cm-1_and_gruneisen_parameter": [[38, -1.5], [39, -1.4], [42, -1.3], [42, -1.3], [48, -0.5], [52, -0.6], [52, -0.6], [57, -0.4], [115, 0.8], [125, 0.9], [125, 0.9], [128, 0.8], [161, 1.6], [166, 1.5], [170, 1.48], [170, 1.48], [172, 1.42], [178, 1.48], [179, 1.42], [182, 1.45], [182, 1.45], [290, 1.49], [290, 1.49], [298, 1.41]]}]}, "ground_state": {"method": "r²SCAN+rVV10", "program": "dft", "energy_above_hull_meV_per_atom": 6, "magnetic_order": "none"}, "notes_on_the_results": {"notes": ["As a check, a set that samples the zone more coarsely (2 special wavevectors, in supercells of up to 32 atoms) gives a mean coefficient of 5.1 × 10⁻⁶/K and a mean Grüneisen parameter of 0.62. Both sets were chosen by the learned potentials PET-OMAD and PET-MAD, which give 5.4 and 3.0 × 10⁻⁶/K for the mean coefficient, on structures that the potentials relaxed and DFT didn't.", "In the coarser set of wavevectors, the Grüneisen parameters of the groups of modes differ by up to 0.01, and their mean frequencies by up to 1%.", "Modes with a negative Grüneisen parameter, which stiffen as the crystal swells, take 2.1 × 10⁻⁶/K from the mean coefficient, which is 29% of what the rest adds. In the coarser set that share is 28%. They lie at 48 cm⁻¹ on average, with 50% of their kinetic energy on Sb.", "In DFT the crystal has no imaginary mode at the wavevectors that were calculated for these numbers, near the volume that zero-point motion gives it. It is stable throughout the zone in the learned potentials PET-OMAD, PET-MAD and PET-OMat, on structures that the potentials relaxed and DFT didn't.", "A separate calculation of its harmonic spectrum, by frozen waves, found no imaginary mode at its own wavevectors.", "The remaining notes are on the crystal's structure and ground state.", "Another structure of this formula, one built by analogy with a form of In₃GaSb₄, in space group I-42m, lies 5 meV per atom below the crystal."]}, "run_times": {"this_property": ["The learned potential PET-OMAD, relaxation, and quasi-harmonic phonons in supercells (8-atom unit cell): 40 s on 4 vCPUs (Intel Xeon).", "The learned potential PET-MAD, relaxation, and quasi-harmonic phonons in supercells (8-atom unit cell): 65 s on 4 vCPUs (Intel Xeon).", "The learned potential PET-OMat, relaxation, and quasi-harmonic phonons in supercells (8-atom unit cell): 85 s on 4 vCPUs (AMD EPYC).", "r²SCAN+rVV10 single point, 8 runs (8 atoms, 256 k-points): 10 to 22 s each on 4 vCPUs (AMD EPYC), summing to 2.1 min.", "r²SCAN+rVV10 single point, 58 runs (32 atoms): from 55 s (50 k-points) to 2.9 min (72 k-points) on 16 vCPUs (AMD EPYC), summing to 83 min.", "Together these used 22 vCPU-hours."]}}